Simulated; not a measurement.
{"formula": "Ti2RhZn", "space_group": "P4/mmm", "property": "plasma frequency and Fermi velocity", "method": {"name": "r²SCAN", "program": "The DFT code and BoltzTraP2 26.3.1", "known_error": "In our tests on 28 metals, its plasma frequencies missed the measured ones by 13% in the median and were mostly too high, most of all in the magnets Fe and FeSn, at 1.7 and 2.6 times the measured."}, "notes": ["BoltzTraP2 interpolated the bands from 312 irreducible k-points. The sums over the Fermi surface are at 300 K, without spin–orbit coupling. The plasma frequency is Drude's, unscreened. All electrons are taken to have one mean free path λ, which isn't calculated. Correlations that make electrons heavier are left out."], "structure": {"cell": {"a": 3.135, "c": 6.098}, "sites": [["Ti", "2g", 0, 0, 0.2454], ["Rh", "1c", 0.5, 0.5, 0], ["Zn", "1d", 0.5, 0.5, 0.5]], "relaxed_in": "r²SCAN", "starting_structure": "a calculated one from the Alexandria database"}, "values": {"plasma_frequency_eV": 4.13, "rms_fermi_velocity_1e5_m_per_s": 3.55, "resistivity_times_mean_free_path_1e-16_ohm_m2": 10.7, "lowest_plasma_frequency_eV": 3.27, "highest_plasma_frequency_eV": 4.5, "resistivity_times_mean_free_path_along_best_axis_1e-16_ohm_m2": 9.48, "resistivity_times_mean_free_path_along_worst_axis_1e-16_ohm_m2": 14.5}, "ground_state": {"method": "r²SCAN", "program": "dft", "energy_above_hull_meV_per_atom": 76, "magnetic_order": "none"}, "notes_on_the_results": {"notes": ["The plasma frequency is 4.50 eV in the ab plane and 3.27 along c, with a root mean square of 4.13. On their own k-mesh, these sums have 0.78 states per eV and atom at the Fermi level.", "The resistivity times λ is 9.48 × 10⁻¹⁶ Ω m² in the ab plane and 14.5 along c, with a harmonic mean of 10.7."]}, "run_times": {"this_property": ["r²SCAN single point with band energies, 3 runs (4 atoms, 810 k-points): from 9 s (bands at 126 k-points) to 11 s (bands at 320 k-points) on 4 vCPUs (AMD EPYC), summing to 30 s.", "BoltzTraP2, band interpolation and Boltzmann transport, 2 runs (4 atoms, 4 bands): 5 s (126 irreducible k-points) and 6 s (312 irreducible k-points) on 4 vCPUs (AMD EPYC).", "Together these used 2.7 vCPU-minutes."]}}